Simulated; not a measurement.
{"formula": "InGa2N3", "space_group": "Cmc2_1", "property": "spontaneous polarisation and its reversal", "method": {"name": "r²SCAN, by the Berry phase along a path from a relaxed non-polar structure, at 0 K", "program": "The DFT code, with our own scripts for that structure, the path, the branch and the barrier", "known_error": "In our tests on 22 ferroelectric phases, the polarisation at 0 K was typically 28% from the one measured at finite temperature and usually too high, by half or more in all five with barriers under 5 meV per atom. At worst it was 6.6 times the measured one in SrBi₂Ta₂O₉ and 3.5 times in Sn₂P₂S₆, or 1.9 and 2.3 times other published values, which we took up only after seeing those misses. No measurement tests the barrier or the field."}, "notes": ["The polarisation is the change from the reference, a non-polar structure halfway to the reversed crystal, on the one branch that the Berry phase follows over 7 points of a path from there to the crystal, which are interpolated and not relaxed. It is the charge that this route carries, and one that moves other atoms, or turns whole molecules, can give another size or the opposite sign.", "The reference was relaxed with its symmetry held, and is given with its own axes, origin and order of sites.", "The shifts of the crystal's sites run from the reference to the crystal, and are measured from the mean of the N atoms.", "The reference is the top of the path. Another route could be easier.", "The ideal field comes from the path's steepest slope of the energy against the polarisation, with the whole crystal turning over at once. Real crystals switch at far lower fields, by moving the walls between domains, if they don't break down first.", "Of six far references that were found, DFT was given only the two that a learned potential, PET-OMat, chose after relaxing each itself. No value here is the potential's.", "The remaining notes are on the crystal's structure and ground state.", "The gap in r²SCAN is typically 20 to 30% too narrow, by our tests."], "caution": "Some of these results are doubtful; see the notes after them.", "structure": {"cell": {"a": 9.919, "b": 5.72, "c": 5.335}, "sites": [["In", "4a", 0, 0.1751, 0], ["Ga", "8b", 0.1705, 0.3366, 0.4968], ["N", "4a", 0, 0.1926, 0.5935], ["N", "8b", 0.1804, 0.3467, 0.1304]], "relaxed_in": "r²SCAN", "starting_structure": "a calculated one from the Materials Project"}, "values": {"spontaneous_polarisation_μC_per_cm2": 121, "switching_barrier_upper_bound_meV_per_atom": 219, "polar_well_depth_upper_bound_meV_per_atom": 219, "ideal_switching_field_upper_bound_MV_per_cm": 37.5, "its_components_along_the_axes_μC_per_cm2": {"c": -121}, "quanta_between_branches_μC_per_cm2": {"c": 56.5}, "shifts_along_the_polarisation_Å": {"In": 0.63, "Ga": 0.65, "N1": 0.13, "N2": -0.07}, "reference_band_gap_eV": 1.04, "reference_energy_above_the_crystal_meV_per_atom": 219, "reference_structure": {"space_group": "Cmcm", "cell": {"a": 10.306, "b": 5.956, "c": 4.842}, "sites": [["In", "4c", 0, 0.1729, 0.25], ["Ga", "8g", 0.1698, 0.6636, 0.25], ["N", "4c", 0, 0.8083, 0.25], ["N", "8g", 0.179, 0.3453, 0.25]]}}, "ground_state": {"method": "r²SCAN", "program": "dft", "energy_above_hull_meV_per_atom": 12, "magnetic_order": "none"}, "notes_on_the_results": {"notes": ["The path has a gap at every point that was calculated.", "The search went on to far references, which take a large shear, or a shift of over 1.2 Å for some atom or 0.56 Å as a root mean square. Their paths' values are printed only for comparison, since a real crystal may well not switch by so long a route.", "A far one, in space group I4/mmm, lies 451 meV per atom above the crystal. Its unrelaxed path's barrier is 479 meV per atom, and it carries 121 μC/cm².", "A far one, in space group C2/c, lies 543 meV per atom above the crystal. Its unrelaxed path's barrier is 638 meV per atom, and it carries 133 μC/cm²."]}, "run_times": {"this_property": ["r²SCAN relaxation, 5 runs (12 atoms): from 9 s (72 k-points, 2 steps) to 28 s (72 k-points, 14 steps) on 4 vCPUs (AMD EPYC), summing to 84 s.", "r²SCAN relaxation (12 atoms, 135 k-points, 7 steps): 9 s on 16 vCPUs (AMD EPYC).", "r²SCAN single point, 4 runs: from 5 s (6 atoms, 576 k-points) to 12 s (12 atoms, 280 k-points) on 4 vCPUs (AMD EPYC), summing to 40 s.", "r²SCAN single point with band energies, 7 runs: from 6 s (6 atoms, 400 k-points, bands at 172 k-points) to 15 s (12 atoms, 180 k-points, bands at 20 k-points) on 4 vCPUs (AMD EPYC), summing to 62 s.", "r²SCAN single point with band energies (12 atoms, 180 k-points, bands at 296 k-points): 11 s on 16 vCPUs (AMD EPYC).", "r²SCAN single point with Berry-phase polarisation, 18 runs (12 atoms): from 51 s (392 k-points) to 91 s (8×8×8 k-mesh) on 4 vCPUs (AMD EPYC), summing to 20 min.", "r²SCAN single point with Berry-phase polarisation, 10 runs (12 atoms, 8×8×8 k-mesh): 25 to 40 s each on 16 vCPUs (AMD EPYC), summing to 5.5 min.", "The learned potential PET-OMat, screening of polarisation-switching paths (12 atoms, 6 paths): 24 s on 4 vCPUs (AMD EPYC).", "Together these used 3.1 vCPU-hours."]}}